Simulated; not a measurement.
{"title": "NH₂* + H* → NH₃(g), at two neighbouring top atoms (Ga–NH₂ and Ga–H) on otherwise H-covered In₀.₂₅Ga₀.₇₅N(0001)", "sort": "recombinative desorption", "process": "epitaxy on In₀.₂₅Ga₀.₇₅N from the vapour, or its doping, pretreatment or contamination", "equation": "NH₂* + H* → NH₃(g)", "surface": "H-covered In₀.₂₅Ga₀.₇₅N(0001): the face that ends in Ga. Three top atoms in four bear H, except at the reacting site. The site is two neighbouring top atoms (Ga and Ga), of which the first bears NH₂ and the second H. In the equation, * marks a group on the surface.", "series": [{"series": "recombinative desorption, as the crystal changes (reaction: NH₂* + H* → NH₃(g); face: (0001); cover of the other sites: H; site: two neighbouring top atoms)", "what_changes": "the crystal", "here": "In₀.₂₅Ga₀.₇₅N, at two neighbouring top atoms (Ga–NH₂ and Ga–H), with one top atom in four uncovered"}, {"series": "recombinative desorption, as the reaction changes (crystal: In₀.₂₅Ga₀.₇₅N; face: (0001); cover of the other sites: H; site: two neighbouring top atoms)", "what_changes": "the reaction", "here": "NH₂* + H* → NH₃(g), at two neighbouring top atoms (Ga–NH₂ and Ga–H), with one top atom in four uncovered"}], "method": {"slab": "The slab has 8 atomic layers, and was built at the weighted mean of the r²SCAN+rVV10 lattice constants of GaN and InN. Its atoms are in one fixed random arrangement, apart from the site's, and other arrangements would give other values. Its lowest two layers are held, as is the underside's ending of H on three dangling bonds in four and BF₃ on the fourth. The top's reconstruction and cover were chosen, and weren't tested against others. For this record DFT relaxed all but the 45 held atoms of the slab's 128 (Ga₃₆In₁₂B₃N₄₉H₁₉F₉), in a periodic cell of 11.32 by 11.32 Å at 120° (1.11 nm²) that is 25 Å high.", "dft": "Plane-wave PAW DFT in our DFT code, with a cutoff of 570 eV (around which the plane waves fade out), a 2×2 mesh of k-points shifted from Γ by 0.5 and 0.5 of a step, Gaussian smearing of 0.02 eV and a dipole correction. Each gas is one molecule in a box, at the same cutoff. Structures were converged on r²SCAN+rVV10's own forces, to 0.03 eV/Å unless a doubt says otherwise, by our optimiser, in which a learned potential only chooses the next point. Each energy is then a single point with a search for lower electronic states, magnetic ones included. The values in HSE06-D3(BJ), rev-vdW-DF2 and RPBE are such single points on r²SCAN+rVV10's structures, and not those methods' own minima or saddles. RPBE has no dispersion term, so can put a state that dispersion binds, as it does a large adsorbed molecule, far too high.", "search": "Paths were searched with the potential PET-MAD (PET-MAD-S 1.6, learned from r²SCAN without spin), with D3(BJ) added. From 1 choice of reacting atoms it relaxed 95 poses with the bonds half made, tried to climb from 1 of them to saddles, and drove the bonds from 10 other starts, and found 11 paths, repeats included. One of the lowest paths was then tried in DFT. Each saddle has a negative curvature in DFT, and was followed down on both sides. A lower path, or another reaction altogether, may exist.", "zero_point_terms": "They are harmonic, from the vibrations of 11 atoms at and around the reacting bonds, with all the others held. Each is for r²SCAN+rVV10's own states, and needn't suit a method whose value is between others."}, "known_errors": ["This sort of step missed our check against measurements. Against 6 measured barriers to the desorption of H₂ from Si, Ge and diamond, and of HCl and HBr from Ge, with zero-point terms added and the lowest of our mechanisms for each, r²SCAN+rVV10 was off by 0.33 eV on average (15% of their mean size), and too high in 4. On the same structures the error was 0.34 eV (15%) in HSE06-D3(BJ), 0.43 eV (19%) in rev-vdW-DF2, 0.49 eV (21%) in RPBE. Of 8 differences over 0.3 eV between those cases, r²SCAN+rVV10 had the right sign in 8, and was off by 0.63 eV (39%) on average. Most of the references rest on desorption peaks with an assumed prefactor, and are uncertain by about 15%. The largest misses, on diamond, are each for one mechanism. ", "In 94 random steps of this kind, a second search with two to four times the tries found a path more than 0.1 eV lower, or one with no barrier, in 6, where barriers averaged 1.0 eV. Six slower ones hadn't ended, and neither search can find a mechanism that wasn't among its routes.", "On our structures, mostly of non-metals, VASP's single points repeated 133 of r²SCAN+rVV10's barriers to 0.008 eV on average (1% of their mean size), and 159 reaction energies to 0.012 eV (1%). A finer k-mesh moved such values by under 0.01 eV on average (under 1%), and by 0.17 eV at most.", "Energies are electronic ones, extrapolated to no smearing, with no zero-point, thermal or entropy terms and no spin–orbit coupling. They hold for this slab and coverage, and the slab's size wasn't varied for this case."], "doubts": ["Some of these results are doubtful; see the notes after them."], "reacting_bonds": {"site_and_mechanism": "the two groups join and leave", "bonds_to_form": ["N126–H125"], "bonds_to_break": ["Ga3–H125"], "bonds_free_to_break_or_stay": ["Ga6–N126"]}, "outcome": "One saddle was found on the path. The path's largest rise is from the surface before the step to the products apart.", "values": [{"quantity": "barrier", "definition": "The energy of the saddle less that of the surface before the step. The path itself starts 0.24 eV above the latter, and no barrier between those two was calculated.", "eV": {"r²SCAN+rVV10": 1.52, "HSE06-D3(BJ)": 1.6, "rev-vdW-DF2": 1.34, "RPBE": 1.29}, "agreement": "The slab's 3 methods with dispersion span 0.26 eV, or 17% of r²SCAN+rVV10's value.", "zero_point_term_to_add_eV": {"r²SCAN+rVV10": -0.1}}, {"quantity": "reverse barrier", "definition": "The energy of the saddle less that of the path's end.", "eV": {"r²SCAN+rVV10": 0.49, "HSE06-D3(BJ)": 0.56, "rev-vdW-DF2": 0.53, "RPBE": 0.56}, "agreement": "The slab's 3 methods with dispersion span 0.07 eV, or 14% of r²SCAN+rVV10's value.", "zero_point_term_to_add_eV": {"r²SCAN+rVV10": -0.18}}, {"quantity": "largest rise", "definition": "Each method's own largest rise from one state to a later one, between the reactants and the products, among the states that it calculated. In r²SCAN+rVV10 it's from the surface before the step to the products apart.", "eV": {"r²SCAN+rVV10": 2.77, "HSE06-D3(BJ)": 2.82, "rev-vdW-DF2": 2.32, "RPBE": 1.74}, "agreement": "The slab's 3 methods with dispersion span 0.50 eV, or 18% of r²SCAN+rVV10's value.", "zero_point_term_to_add_eV": {"r²SCAN+rVV10": -0.05}}, {"quantity": "reaction energy", "definition": "The energy of the products apart less that of the surface before the step. It's negative where the step releases energy. The surface after is the lowest of 2 relaxed forms.", "eV": {"r²SCAN+rVV10": 2.77, "HSE06-D3(BJ)": 2.82, "rev-vdW-DF2": 2.32, "RPBE": 1.74}, "agreement": "The slab's 3 methods with dispersion agree on the sign, and span 0.50 eV, or 18% of r²SCAN+rVV10's value. RPBE, without dispersion, has the same sign as r²SCAN+rVV10.", "zero_point_term_to_add_eV": {"r²SCAN+rVV10": -0.05}}, {"quantity": "reaction energy to the lowest product found", "definition": "The same equation's energy, to the lowest product of a separate search over sites and conformers, which a learned potential proposed and DFT relaxed. No path to that product was calculated. This case's series take this value. In it Ga3 is bonded to N17, N13 and N15; Ga6 is bonded to N17, N16 and N20. It's the lower of the two in r²SCAN+rVV10, but in rev-vdW-DF2 and RPBE the product of the plain reaction energy lies lower. It has unpaired, opposed spins, unlike the surface after the step.", "eV": {"r²SCAN+rVV10": 2.68, "HSE06-D3(BJ)": 2.78, "rev-vdW-DF2": 2.41, "RPBE": 1.8}, "agreement": "The slab's 3 methods with dispersion agree on the sign, and span 0.37 eV, or 14% of r²SCAN+rVV10's value. RPBE, without dispersion, has the same sign as r²SCAN+rVV10."}, {"quantity": "reaction energy before anything leaves", "definition": "The energy of the path's end less that of the surface before the step.", "eV": {"r²SCAN+rVV10": 1.02, "HSE06-D3(BJ)": 1.04, "rev-vdW-DF2": 0.81, "RPBE": 0.73}, "agreement": "The slab's 3 methods with dispersion agree on the sign, and span 0.23 eV, or 23% of r²SCAN+rVV10's value. RPBE, without dispersion, has the same sign as r²SCAN+rVV10.", "zero_point_term_to_add_eV": {"r²SCAN+rVV10": 0.08}}, {"quantity": "desorption energy of what leaves", "definition": "The energy of the products apart less that of the path's end. It includes the surface's relaxation afterwards, and no barrier to it was searched for.", "eV": {"r²SCAN+rVV10": 1.75, "HSE06-D3(BJ)": 1.78, "rev-vdW-DF2": 1.51, "RPBE": 1.01}, "agreement": "The slab's 3 methods with dispersion agree on the sign, and span 0.27 eV, or 15% of r²SCAN+rVV10's value. RPBE, without dispersion, has the same sign as r²SCAN+rVV10.", "zero_point_term_to_add_eV": {"r²SCAN+rVV10": -0.13}}], "rate_constants": {"about": "log₁₀ of rates in s⁻¹ over one saddle at one site, by harmonic transition-state theory. Each takes its method's energies, and r²SCAN+rVV10's quantum vibrations of the atoms that the zero-point terms cover, with those under 50 cm⁻¹ raised to that. The spread is that of the methods with dispersion. It isn't the whole error, since tunnelling, other paths, anharmonic motion and the other atoms' entropy are left out. None is given where a barrier is too low for the theory, or from a molecule that the method binds by under 3kT. They haven't been checked against measurements, and aren't rates of growth or etching.", "tables": [{"of": "From the surface before the step over the saddle. The products lie above this saddle, so the whole step can be far slower.", "rates": [{"celsius": 700, "log10_per_second": {"r²SCAN+rVV10": 6.2, "HSE06-D3(BJ)": 5.8, "rev-vdW-DF2": 7.2, "RPBE": 7.4}, "spread_in_decades": 1.4}, {"celsius": 900, "log10_per_second": {"r²SCAN+rVV10": 7.6, "HSE06-D3(BJ)": 7.2, "rev-vdW-DF2": 8.3, "RPBE": 8.6}, "spread_in_decades": 1.1}, {"celsius": 1100, "log10_per_second": {"r²SCAN+rVV10": 8.5, "HSE06-D3(BJ)": 8.2, "rev-vdW-DF2": 9.1, "RPBE": 9.3}, "spread_in_decades": 0.9}]}, {"of": "Backwards from the path's end over the saddle. The molecule can desorb instead, so this doesn't rank gases by how readily they react.", "rates": [{"celsius": 700, "log10_per_second": {"r²SCAN+rVV10": 10.8, "HSE06-D3(BJ)": 10.5, "rev-vdW-DF2": 10.6, "RPBE": 10.5}, "spread_in_decades": 0.3}, {"celsius": 900, "log10_per_second": {"r²SCAN+rVV10": 11.1, "HSE06-D3(BJ)": 10.9, "rev-vdW-DF2": 11.0, "RPBE": 10.9}, "spread_in_decades": 0.2}, {"celsius": 1100, "log10_per_second": {"r²SCAN+rVV10": 11.4, "HSE06-D3(BJ)": 11.1, "rev-vdW-DF2": 11.3, "RPBE": 11.2}, "spread_in_decades": 0.3}]}]}, "notes": ["The search met a form of the surface 0.14 eV below the one that it began from, and energies count from the lower. A state that doesn't share that form may be too high by about as much."], "states": {"about": "All of these are r²SCAN+rVV10's, unless a key names another method. An atom's number is its place in the cell, and a bonded neighbour is any atom within about 1.3 times the sum of the covalent radii, which at a saddle can be a mere contact. Energies count from the surface before the step, with any arriving gas far away. An imaginary wavenumber is from DFT's curvature along a direction that the optimiser's model gave, so its size is a lower limit. Stiff vibrations are the harmonic ones above 1300 cm⁻¹, of the atoms around the reacting bonds alone. A slab's gap and edges are those of the whole thin slab at its k-points, surface states and underside included, so they aren't the material's own. Those points omit Γ, so they can overstate even the slab's gap, and serve only to compare states. Where a molecule has no bound empty level, its LUMO is a state of its box. The dipole is the whole cell's, and is positive where its positive end is on top.", "in_order": [{"state": "the surface before the step", "is": "a minimum", "energy_eV": 0.0, "lengths_Å": {"N126–H125": 2.8, "Ga3–H125": 1.56, "Ga6–N126": 2.09}, "stiff_vibrations_per_cm": [1540, 1927, 3431, 3521], "bonded_neighbours_Å": {"Ga3": "H125 1.56, N17 1.96, N13 1.97, N15 1.97", "Ga6": "N16 1.93, N17 1.93, N20 2.02, N126 2.09", "H125": "Ga3 1.56", "N126": "H128 1.02, H127 1.02, Ga6 2.09, Ga1 2.09"}, "bader_charges_e": {"Ga3": 1.5, "Ga6": 1.64, "H125": -0.41, "N126": -1.3}, "gap_eV": {"r²SCAN+rVV10": 2.57, "HSE06-D3(BJ)": 3.39}, "band_edges_from_the_vacuum_eV": {"r²SCAN+rVV10": {"highest_filled": -6.47, "lowest_empty": -3.9}, "HSE06-D3(BJ)": {"highest_filled": -6.97, "lowest_empty": -3.58}}, "dipole_e_Å": 1.02}, {"state": "the path's start", "is": "a minimum", "energy_eV": 0.24, "lengths_Å": {"N126–H125": 2.94, "Ga3–H125": 1.55, "Ga6–N126": 1.86}, "other_bonds_since_the_reactants": "Ga1–N126 parted"}, {"state": "the saddle", "is": "a saddle", "energy_eV": 1.52, "lengths_Å": {"N126–H125": 1.43, "Ga3–H125": 1.81, "Ga6–N126": 1.94}, "angles_deg": {"Ga3–H125–N126": 139, "Ga6–N126–H125": 97}, "imaginary_wavenumber_per_cm": 1220, "stiff_vibrations_per_cm": [1557, 3464, 3557], "bonded_neighbours_Å": {"Ga3": "H125 1.81, N17 2.06, N13 2.07, N15 2.07", "Ga6": "N17 1.92, N126 1.94, N16 1.97, N20 1.97", "H125": "Ga3 1.81", "N126": "H127 1.02, H128 1.02, Ga6 1.94"}, "bader_charges_e": {"Ga3": 0.97, "Ga6": 1.68, "H125": 0.1, "N126": -1.2}, "gap_eV": {"r²SCAN+rVV10": 0.99, "HSE06-D3(BJ)": 1.52}, "dipole_e_Å": 1.03, "other_bonds_since_the_reactants": "Ga1–N126 parted"}, {"state": "the path's end", "is": "a minimum", "energy_eV": 1.02, "lengths_Å": {"N126–H125": 1.03, "Ga3–H125": 2.73, "Ga6–N126": 2.05}, "stiff_vibrations_per_cm": [1620, 1628, 3230, 3421, 3538], "bonded_neighbours_Å": {"Ga3": "N17 2.11, N13 2.12, N15 2.14", "Ga6": "N17 1.89, N16 1.95, N20 1.95, N126 2.05", "H125": "N126 1.03", "N126": "H127 1.02, H128 1.02, H125 1.03, Ga6 2.05"}, "bader_charges_e": {"Ga3": 0.66, "Ga6": 1.67, "H125": 0.42, "N126": -1.18}, "gap_eV": {"r²SCAN+rVV10": 0.77, "HSE06-D3(BJ)": 1.19}, "dipole_e_Å": 1.19, "other_bonds_since_the_reactants": "Ga1–N126 parted"}, {"state": "the surface after the step", "is": "a minimum", "bonded_neighbours_Å": {"Ga3": "N17 2.11, N13 2.11, N15 2.15", "Ga6": "N17 1.86, N16 1.90, N20 1.91"}, "bader_charges_e": {"Ga3": 0.72, "Ga6": 1.56}, "gap_eV": {"r²SCAN+rVV10": 0.64, "HSE06-D3(BJ)": 1.0}, "band_edges_from_the_vacuum_eV": {"r²SCAN+rVV10": {"highest_filled": -4.91, "lowest_empty": -4.26}, "HSE06-D3(BJ)": {"highest_filled": -5.0, "lowest_empty": -4.0}}, "dipole_e_Å": 0.77}, {"state": "the leaving gas", "is": "a molecule of NH₃", "lengths_Å": {"N126–H125": 1.01}, "stiff_vibrations_per_cm": [1670, 1670, 3476, 3593, 3594], "bonded_neighbours_Å": {"H125": "N126 1.01", "N126": "H128 1.01, H127 1.01, H125 1.01"}, "bader_charges_e": {"H125": 0.35, "N126": -1.05}, "homo_lumo_gap_eV": {"r²SCAN+rVV10": 6.23, "HSE06-D3(BJ)": 6.76}}]}, "structures": {"about": "Positions in Å of the reacting groups and the atoms that hold them, with the vacuum along +z. The slab is periodic in its plane, so two bonded atoms may be printed a cell apart. The minima and saddles are r²SCAN+rVV10's.", "the path's start": "Ga3 0.99 1.65 16.63; Ga6 3.75 3.17 16.63; N13 1.86 0.02 15.91; N15 -0.87 1.75 15.89; N16 4.73 1.63 15.86; N17 1.94 3.18 15.88; N20 4.75 4.84 16.14; H125 0.83 1.61 18.17; N126 3.58 2.61 18.40; H127 2.81 2.96 18.94; H128 4.42 2.65 18.96", "the saddle": "Ga3 1.04 1.66 16.81; Ga6 3.73 3.22 16.56; N13 1.85 0.00 15.89; N15 -0.84 1.76 15.94; N16 4.70 1.63 15.91; N17 1.95 3.23 15.83; N20 4.76 4.85 16.14; H125 2.12 2.12 18.19; N126 3.33 2.85 18.42; H127 3.04 3.63 19.01; H128 4.03 2.32 18.93", "the path's end": "Ga3 1.03 1.64 16.93; Ga6 3.75 3.24 16.46; N13 1.85 -0.02 15.90; N15 -0.86 1.76 15.93; N16 4.70 1.63 15.92; N17 1.95 3.21 15.87; N20 4.76 4.87 16.11; H125 2.87 2.54 18.73; N126 3.70 3.11 18.51; H127 3.62 3.99 18.99; H128 4.55 2.64 18.84"}, "notes_on_the_results": {"doubts": ["As relaxed, the surface differs from the surface as it was built and described: it has gained 1 Ga–N bond."]}, "run_times": ["relaxations with the learned potential PET-MAD and D3(BJ) (128 atoms): 70 s on 8 vCPUs (Intel Xeon).", "search for the step's paths with the learned potential PET-MAD and D3(BJ) (128 atoms): 2,167 s on 16 vCPUs (AMD EPYC).", "r²SCAN+rVV10 relaxation in our DFT code, with the learned potential PET-MAD choosing the steps, 5 runs (124 to 128 atoms): 67 to 2,429 s each on 16 vCPUs (AMD EPYC, AMD EPYC 9R45, Intel Xeon).", "r²SCAN+rVV10 single point in our DFT code, with a search for lower electronic states, 9 runs (124 to 128 atoms): 217 to 842 s each on 16 vCPUs (AMD EPYC, Intel Xeon).", "r²SCAN+rVV10 search for saddles and their ends in our DFT code, with the learned potential PET-MAD choosing the steps (128 atoms): 2,021 s on 16 vCPUs (Intel Xeon).", "search for the lowest product with the learned potential PET-MAD and D3(BJ) (128 atoms): 149 s on 16 vCPUs (AMD EPYC).", "r²SCAN+rVV10 relaxation of a molecule in our DFT code, with the learned potential PET-MAD choosing the steps (4 atoms): 31 s on 8 vCPUs (Intel Xeon).", "r²SCAN+rVV10 single point of a molecule in our DFT code, with a search for lower electronic states (4 atoms): 49 s on 8 vCPUs (Intel Xeon).", "rev-vdW-DF2 single point in our DFT code, with a search for lower electronic states, 2 runs (124 to 128 atoms): 106 to 380 s each on 16 vCPUs (AMD EPYC, Intel Xeon).", "RPBE single point in our DFT code, with a search for lower electronic states, 2 runs (124 to 128 atoms): 94 to 301 s each on 16 vCPUs (AMD EPYC, Intel Xeon).", "HSE06-D3(BJ) single point in our DFT code, with a search for lower electronic states, 2 runs (124 to 128 atoms): 27 to 29 s each on one H100.", "rev-vdW-DF2 single point of a molecule in our DFT code, with a search for lower electronic states (4 atoms): 11 s on 8 vCPUs (AMD EPYC).", "RPBE single point of a molecule in our DFT code, with a search for lower electronic states (4 atoms): 7 s on 8 vCPUs (AMD EPYC).", "HSE06-D3(BJ) single point of a molecule in our DFT code, with a search for lower electronic states (4 atoms): 11 s on 8 vCPUs (AMD EPYC).", "rev-vdW-DF2 single points on 3 structures in our DFT code, with a search for lower electronic states (128 atoms): 2,677 s on 16 vCPUs (Intel Xeon).", "RPBE single points on 3 structures in our DFT code, with a search for lower electronic states (128 atoms): 804 s on 16 vCPUs (Intel Xeon).", "HSE06-D3(BJ) single points on 3 structures in our DFT code, with a search for lower electronic states (128 atoms): 5,624 s on 16 vCPUs (Intel Xeon).", "r²SCAN+rVV10 force constants by finite differences in our DFT code, 4 runs (124 to 128 atoms): 1,714 to 3,085 s each on 16 vCPUs (Intel Xeon).", "r²SCAN+rVV10 force constants by finite differences in our DFT code (4 atoms): 150 s on 8 vCPUs (Intel Xeon)."]}